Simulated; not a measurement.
{"formula": "CaMg6Al", "space_group": "Amm2", "property": "Bader charges", "method": {"name": "r²SCAN, with Bader's analysis of an all-electron density by linearised augmented plane waves (LAPW), on the structure that was relaxed by PAW", "program": "The DFT code, after a first analysis in the DFT code", "known_error": "LAPW is used since a first analysis by PAW showed a very flat density between the atoms. There a small change of the density can create, remove or multiply the electrons outside the atoms, and the DFT code warns that even a small error or strain can change an atom's charge by over 1 e. We give no figure for LAPW's own error, and these values are for one functional, one volume and one k-mesh, and for its default basis. A larger basis can still change or remove a faint maximum."}, "notes": ["Sites are numbered by element in the order of the structure's list, and are given only where an element's atoms differ by 0.05 e or more.", "A Bader charge is not an oxidation state: in a salt it's usually smaller, and in an alloy it also counts how the atoms share the space.", "Our own script averages the atoms' charges, and gives any maximum of the density on a bond between two like atoms of a non-metal or metalloid to those atoms.", "Electrons between the atoms, as in an electride, count as an atom's unless the density has a maximum there."], "caution": "The crystal's structure or ground state is in some doubt; see the notes after the results.", "structure": {"cell": {"a": 5.122, "b": 6.355, "c": 11.589}, "sites": [["Ca", "2a", 0, 0, 0], ["Mg", "2b", 0.5, 0, 0.1663], ["Mg", "2b", 0.5, 0, 0.6471], ["Mg", "4d", 0, 0.2497, 0.7474], ["Mg", "4e", 0.5, 0.2435, 0.4044], ["Al", "2a", 0, 0, 0.4826]], "relaxed_in": "r²SCAN", "starting_structure": "a calculated one from the Alexandria database"}, "values": {"mean_charges_e": {"Ca": 1.17, "Mg": 0.27, "Al": -2.79}, "charges_of_unlike_sites_e": {"Mg1": -0.6, "Mg2": 0.99, "Mg3": 0.11, "Mg4": 0.5}, "mean_basin_volumes_Å3": {"Ca": 15.6, "Mg": 20.5, "Al": 50.2}}, "ground_state": {"method": "r²SCAN", "program": "dft", "energy_above_hull_meV_per_atom": 106, "magnetic_order": "none"}, "notes_on_the_results": {"notes": ["LAPW finds no maxima of the density that belong to no atom, but a small change of the density could create some.", "A run by PAW on the same build, with a cutoff of 700 eV, has no electrons outside the atoms, and the same charges within 0.02 e.", "The remaining notes are on the crystal's structure and ground state.", "Learned potentials relaxed some other structures of this formula and put them higher, and DFT didn't calculate them, so one may still be lower."]}, "run_times": {"this_property": ["r²SCAN single point with Bader charges (8 atoms, 504 k-points): 52 s on 4 vCPUs (Intel Xeon).", "r²SCAN all-electron LAPW single point with Bader charges (8 atoms, 504 k-points): 79 s on 4 vCPUs (Intel Xeon).", "r²SCAN single point with Bader charges (8 atoms, 504 k-points, 700 eV cutoff): 37 s on 4 vCPUs (Intel Xeon).", "Together these used 11 vCPU-minutes."]}}